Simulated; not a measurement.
{"formula": "Pd9GaSb2", "space_group": "P4/mmm", "property": "relaxed structure and formation energy", "method": {"name": "r²SCAN", "program": "dft", "known_error": "On alloys and other crystals with few anions or none in our tests, it missed measured formation enthalpies by 0.05 eV per atom and volumes by 1.5% on average. Its competing phases and elements may have used any of our builds. Put on one zero, their energies agreed within 0.13 meV per atom in nine of ten, but about one magnetic run in fifty ended in another state."}, "notes": ["A learned potential took the relaxation's first steps, and DFT finished it. No distortion of lower symmetry was looked for, except any that an order of spins or orbitals brings, so the crystal may be unstable against one.", "The values with spin–orbit coupling rest on a further run, with no atom moved. All the others leave it out.", "The hull is built from a list of measured and predicted phases of these elements, in the same method. Most of those were relaxed by a learned potential and then loosely by DFT, which in a few left the potential's cell as it was.", "In our tests the cohesive energies of 22 transition metals missed by 0.4 eV per atom on average, and a compound carries its elements' errors in proportion.", "The states at the Fermi level are averaged over about 0.1 eV.", "A label such as Pd1 counts that element's sites, in the structure's order.", "The formation energy is relative to fcc Pd (ferromagnetic in r²SCAN, unlike the real metal; the moments lower that metal by about 10 meV per Pd atom), α-Ga and rhombohedral Sb.", "Our list of phases has no other structure of this formula, so none was compared."], "values": {"formation_energy_eV_per_atom": -0.418, "energy_above_hull_meV_per_atom": 36, "cohesive_energy_eV_per_atom": 4.15, "band_gap_eV": 0.0, "states_at_fermi_level_per_eV_per_atom": 0.35, "unenhanced_sommerfeld_coefficient_mJ_per_K2_per_mol_of_atoms": 0.82, "density_g_per_cm3": 11.21, "volume_Å3_per_atom": 15.7, "magnetic_order": "none", "formation_energy_with_spin_orbit_eV_per_atom": -0.412, "band_gap_with_spin_orbit_eV": 0.0, "states_at_fermi_level_with_spin_orbit_per_eV_per_atom": 0.36, "dimensions_of_bonding": 3, "is_polar": false, "nearest_neighbours_Å": {"Pd–Ga": 2.75, "Pd–Pd": 2.75, "Pd–Sb": 2.79}, "neighbours": {"Pd1": "8 Pd at 2.75 Å and 4 Ga at 2.82 Å [cuboctahedron]", "Pd2": "8 Pd at 2.82 Å and 4 Sb at 2.88 Å [cuboctahedron]", "Pd3": "8 Pd (4 at 2.82 and 4 at 2.85 Å) and 4 Sb at 2.82 Å [cuboctahedron]", "Pd4": "8 Pd (2 at 2.75, 4 at 2.82 and 2 at 2.85 Å), 2 Ga at 2.75 Å and 2 Sb at 2.79 Å [cuboctahedron]", "Ga": "12 Pd (8 at 2.75 and 4 at 2.82 Å) [cuboctahedron]", "Sb": "12 Pd (4 at 2.79, 4 at 2.82 and 4 at 2.88 Å) [cuboctahedron]"}, "shortest_distances_of_other_pairs_Å": {"Ga–Sb": 3.85, "Ga–Ga": 3.99, "Sb–Sb": 3.99}, "lowest_mixture_of_other_formulas": [{"formula": "Pd20Sb7", "space_group": "R-3", "share_of_atoms": 0.54, "formation_energy_eV_per_atom": -0.439, "structure_is_from": "the Materials Project"}, {"formula": "Pd13Ga5", "space_group": "C2/m", "share_of_atoms": 0.3, "formation_energy_eV_per_atom": -0.558, "structure_is_from": "the Materials Project"}, {"formula": "Pd5Sb", "space_group": "C2/m", "share_of_atoms": 0.16, "formation_energy_eV_per_atom": -0.315, "structure_is_by_analogy": true}], "energy_above_that_mixture_meV_per_atom": 36}, "structure": {"cell": {"a": 3.986, "c": 11.855}, "sites": [["Pd", "1a", 0, 0, 0], ["Pd", "2e", 0, 0.5, 0.5], ["Pd", "2g", 0, 0, 0.3322], ["Pd", "4i", 0, 0.5, 0.16], ["Ga", "1c", 0.5, 0.5, 0], ["Sb", "2h", 0.5, 0.5, 0.3252]], "relaxed_in": "r²SCAN", "before_relaxation": {"source": "a calculated one from the Alexandria database", "space_group": "P4/mmm", "cell": {"a": 4.016, "c": 11.973}, "sites": [["Pd", "1a", 0, 0, 0], ["Pd", "2e", 0, 0.5, 0.5], ["Pd", "2g", 0, 0, 0.3324], ["Pd", "4i", 0, 0.5, 0.1606], ["Ga", "1c", 0.5, 0.5, 0], ["Sb", "2h", 0.5, 0.5, 0.325]]}}, "notes_on_the_results": {"notes": ["The relaxed crystal is itself among the listed phases, one from Alexandria.", "No lower state came from starting with parallel spins."]}, "run_times": {"relaxation_and_ground_state": ["The learned potential PET-MAD, first guess at the structure, which DFT may not use (12 atoms): 17 s on 4 vCPUs (AMD EPYC).", "r²SCAN single point, 4 runs (12 atoms): from 11 s (50 k-points, spin-polarised) to 45 s (486 k-points) on 4 vCPUs, summing to 84 s.", "r²SCAN single point (12 atoms, 243 k-points, spin-polarised, light settings): 4 s on 16 vCPUs (AMD EPYC).", "r²SCAN relaxation, 2 runs (12 atoms, 5 steps): 35 s (196 k-points) and 49 s (486 k-points) on 4 vCPUs (Intel Xeon).", "r²SCAN single point with band energies (12 atoms, 256 k-points, bands at 126 k-points): 2.2 min on 4 vCPUs (AMD EPYC 7R43).", "r²SCAN single point with density of states (12 atoms, 150 k-points, 1,200-point k-mesh for the density of states): 72 s on 4 vCPUs (Intel Xeon Platinum 8175M).", "r²SCAN+SOC single point with density of states (12 atoms, 150 k-points, 1,200-point k-mesh for the density of states): 76 s on 4 vCPUs (AMD EPYC 9R45).", "Together these used 32 vCPU-minutes."]}}